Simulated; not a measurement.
{"formula": "BaCa2MgIn4", "space_group": "R-3m", "property": "electric field gradients and quadrupole couplings", "method": {"name": "r²SCAN", "program": "dft", "known_error": "In our tests on 74 crystals, 83 quadrupole couplings of various elements lay typically 10% from the measured ones, and within 25% four times in five, though small ones can be far off."}, "notes": ["The gradients are for atoms at rest. Vzz is the tensor's principal value of largest size. A coupling is the size of eQVzz/h, for the isotope's tabulated quadrupole moment Q (Stone, IAEA, INDC(NDS)-0833, 2021). A site's number counts its element's sites in the structure's order.", "Spin–orbit coupling is left out, which can move the gradients at and beside In. In our tests it moved some heavy elements' by next to nothing, and Bi's in Bi₂Se₃ by over half."], "caution": "Some of these results are doubtful; see the notes after them.", "structure": {"cell": {"a": 5.269, "c": 31.369}, "sites": [["Ba", "3a", 0, 0, 0], ["Ca", "6c", 0, 0, 0.2258], ["Mg", "3b", 0, 0, 0.5], ["In", "6c", 0, 0, 0.1201], ["In", "6c", 0, 0, 0.4027]], "relaxed_in": "r²SCAN", "starting_structure": "a calculated one from the Alexandria database"}, "values": {"sites": {"Ba": {"Vzz_1e21_V_per_m2": -6.06, "asymmetry": 0.0, "isotope": "137Ba", "quadrupole_coupling_size_MHz": 34.6, "highest_NQR_line_MHz": 17.3}, "Ca": {"Vzz_1e21_V_per_m2": 1.24, "asymmetry": 0.0, "isotope": "43Ca", "quadrupole_coupling_size_MHz": 1.22, "highest_NQR_line_MHz": 0.262}, "Mg": {"Vzz_1e21_V_per_m2": -1.07, "asymmetry": 0.0, "isotope": "25Mg", "quadrupole_coupling_size_MHz": 5.16, "highest_NQR_line_MHz": 1.55}, "In1": {"Vzz_1e21_V_per_m2": -4.79, "asymmetry": 0.0, "Vzz_axis": "along c (towards a neighbouring Ca)", "isotope": "115In", "quadrupole_coupling_size_MHz": 89.5, "highest_NQR_line_MHz": 14.9}, "In2": {"Vzz_1e21_V_per_m2": -2.72, "asymmetry": 0.0, "Vzz_axis": "along c (towards a neighbouring Mg)", "isotope": "115In", "quadrupole_coupling_size_MHz": 50.9, "highest_NQR_line_MHz": 8.48}}}, "ground_state": {"method": "r²SCAN", "program": "dft", "energy_above_hull_meV_per_atom": 103, "magnetic_order": "none"}, "notes_on_the_results": {"notes": ["By Löwdin's projections, In1's p orbital along the axis of Vzz holds 0.87 electrons, and the two across it 0.80 each on average; In2's p orbital along the axis of Vzz holds 0.86 electrons, and the two across it 0.73 each on average. These counts move charge from anions to cations, so they compare only between sites with like neighbours, and to about 0.03 electron. In our tests an imbalance of under 0.2 electron followed the gradient poorly.", "At Ba, Ca and Mg, a coarser mesh of k-points may change the gradient by up to a quarter, or by 0.04 × 10²¹ V/m² where it is small."]}, "run_times": {"this_property": ["r²SCAN single point with electric field gradients, 2 runs (8 atoms): 14 s (800 k-points) and 16 s (2,000 k-points) on 16 vCPUs (Intel Xeon).", "r²SCAN single point (8 atoms, 432 k-points): 19 s on 4 vCPUs (Intel Xeon).", "Together these used 9.3 vCPU-minutes."]}}